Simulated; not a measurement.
{"formula": "Rb3InI4", "space_group": "Cmmm", "property": "band gap", "method": {"name": "HSE06, without phonons or spin–orbit coupling, but for the values that name the coupling", "program": "dft", "known_error": "In our tests on 31 oxides and halides of Zn, Cd, Ga, In, Ge, Sn or Sb, HSE06's gap was nearly always narrower than the measured one, by 0.55 eV on average."}, "notes": ["HSE06's band edges were sought on its k-mesh, at points where the ground state's bands lie at or near their edges, and where its own levels pointed to a narrower gap. So a place that symmetry doesn't fix is usually taken from those bands, and is only rough.", "The change that spin–orbit coupling makes to the gap is from HSE06 made self-consistent with it.", "Coordinates of k are in the reciprocal axes of the conventional cell."], "structure": {"cell": {"a": 10.195, "b": 14.412, "c": 5.097}, "sites": [["Rb", "2a", 0, 0, 0], ["Rb", "4f", 0.25, 0.25, 0.5], ["In", "2b", 0.5, 0, 0], ["I", "4h", 0.2593, 0, 0.5], ["I", "4i", 0, 0.2551, 0]], "relaxed_in": "r²SCAN+rVV10", "starting_structure": "a calculated one from the Alexandria database"}, "values": {"band_gap_eV": 3.68, "gap_type": "indirect, but nearly direct", "valence_top_at": "near k = (0, 0.09, 0.35)", "conduction_bottom_at": "zone-boundary point k = (0.5, 0.5, 0)", "least_direct_gap_eV": 3.7, "least_direct_gap_at": "zone-boundary point k = (0.5, 0.5, 0)", "band_gap_with_spin_orbit_eV": 3.59, "gap_type_with_spin_orbit": "direct, or nearly so", "least_direct_gap_with_spin_orbit_eV": 3.59}, "ground_state": {"method": "r²SCAN+rVV10", "program": "dft", "energy_above_hull_meV_per_atom": 24, "band_gap_eV": 3.25, "band_gap_with_spin_orbit_eV": 3.17, "magnetic_order": "none"}, "run_times": {"this_property": ["HSE06 single point with band energies, 2 runs (8 atoms): 7 s (12 k-points, bands at 2 k-points) and 30 s (16 k-points, bands at 3 k-points) on 16 vCPUs (Intel Xeon).", "HSE06+SOC single point with band energies (8 atoms, 12 k-points, bands at 2 k-points): 56 s on 16 vCPUs (Intel Xeon).", "Together these used 25 vCPU-minutes."]}}